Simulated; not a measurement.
{"series": "Ions by the loss of O from CoO(OH)ₙ, in the gas", "what_changes": "the number of OH ligands, n", "about": "These values are gathered from the members' own records, and the series may have further members that aren't given here. A pair of members is compared in the methods that have both. The methods disagree on it if two put it in opposite orders, each by more than any stated margin, and it's otherwise too close to tell if one is within that margin. Signs are counted likewise. A percentage is null where the mean size is within the margin. Agreement between methods doesn't show that they're right.", "quantities": [{"quantity": "the threshold at 0 K of dissociative attachment, with the electron on what is lost, in eV", "methods_and_checks": ["A threshold is the least energy that an electron has to bring for the parts at rest, with no barrier or resonance calculated, and a negative one means that the step gives out energy. Single points in PySCF, in a triple-zeta basis with diffuse functions (quadruple zeta for CCSD(T)), on ωB97X-D3(BJ) structures, with a shared spin–orbit shift and, unless the value is vertical, zero-point energy. A member may never have been made. Each ion has the lowest form that any start reached. Other isomers weren't searched for, and may lie lower. Thresholds of attachment aren't checked against measurements."], "members": [{"member": "e⁻ + CoO → Co + O⁻", "note": "ωB97M-V is 0.51 eV from CCSD(T) for this value, so the main value is unsure. In the reference determinant of B2GP-PLYP-D3(BJ), CoO is a mixture of spins (⟨S²⟩ is 4.24, against 3.75 for a pure quartet), which makes B2GP-PLYP-D3(BJ) less sure.", "ωB97M-V": 2.59, "PBE0-D3(BJ)": 2.53, "r²SCAN-D4": 3.01, "B2GP-PLYP-D3(BJ)": 1.98, "CCSD(T)": 3.1}, {"member": "e⁻ + CoO(OH) → Co(OH) + O⁻", "note": "ωB97M-V is 0.66 eV from CCSD(T) for this value, so the main value is unsure. In ωB97M-V, Co(OH) is a mixture of spins (⟨S²⟩ is 2.29, against 2.00 for a pure triplet), and no energy is corrected for that.", "ωB97M-V": 2.64, "PBE0-D3(BJ)": 3.0, "r²SCAN-D4": 3.46, "B2GP-PLYP-D3(BJ)": 3.41, "CCSD(T)": 3.3}, {"member": "e⁻ + CoO(OH)2 → Co(OH)2 + O⁻", "note": "ωB97M-V is 0.76 eV from CCSD(T) for this value, so the main value is unsure. CCSD(T) is unsure, since its triples move it by 0.95 eV for this value.", "ωB97M-V": 0.45, "PBE0-D3(BJ)": 0.91, "r²SCAN-D4": 1.98, "B2GP-PLYP-D3(BJ)": 0.23, "CCSD(T)": 1.22}], "agreement": {"margin": 0.05, "all methods": {"on_each_member's_sign": {"agree": 3, "disagree": 0}, "on_each_pair's_order": {"agree": 2, "disagree": 0, "too_close_to_tell": 1}}, "PBE0-D3(BJ) against ωB97M-V": {"on_each_member's_sign": {"agree": 3, "disagree": 0}, "on_each_pair's_order": {"agree": 2, "disagree": 0, "too_close_to_tell": 1}, "mean_difference": 0.253, "mean_absolute_difference_as_percent_of_the_mean_size": 15.5, "mean_absolute_difference_in_changes_between_members_as_percent_of_their_mean_size": 23.7}, "r²SCAN-D4 against ωB97M-V": {"on_each_member's_sign": {"agree": 3, "disagree": 0}, "on_each_pair's_order": {"agree": 2, "disagree": 0, "too_close_to_tell": 1}, "mean_difference": 0.923, "mean_absolute_difference_as_percent_of_the_mean_size": 48.8, "mean_absolute_difference_in_changes_between_members_as_percent_of_their_mean_size": 50.7}, "B2GP-PLYP-D3(BJ) against ωB97M-V": {"on_each_member's_sign": {"agree": 3, "disagree": 0}, "on_each_pair's_order": {"agree": 2, "disagree": 0, "too_close_to_tell": 1}, "mean_difference": -0.02, "mean_absolute_difference_as_percent_of_the_mean_size": 28.2, "mean_absolute_difference_in_changes_between_members_as_percent_of_their_mean_size": 63.0}, "CCSD(T) against ωB97M-V": {"on_each_member's_sign": {"agree": 3, "disagree": 0}, "on_each_pair's_order": {"agree": 2, "disagree": 0, "too_close_to_tell": 1}, "mean_difference": 0.647, "mean_absolute_difference_as_percent_of_the_mean_size": 34.2, "mean_absolute_difference_in_changes_between_members_as_percent_of_their_mean_size": 11.9}}}, {"quantity": "the threshold at 0 K of dissociative ionisation, in eV", "methods_and_checks": ["A threshold is the least energy that an electron has to bring for the parts at rest, with no barrier or resonance calculated, and a negative one means that the step gives out energy. Single points in PySCF, in a triple-zeta basis with diffuse functions (quadruple zeta for CCSD(T)), on ωB97X-D3(BJ) structures, with a shared spin–orbit shift and, unless the value is vertical, zero-point energy. A member may never have been made. Each ion has the lowest form that any start reached. Other isomers weren't searched for, and may lie lower. The check that follows covers only the members that are marked as within it. On 16 measured thresholds of dissociative ionisation (of halomethanes, three hydrides and three carbonyls), ωB97M-V is off by a mean of 0.25 eV (2.1%), which passes the limit of 3% that was set beforehand, as do its trends."], "members": [{"member": "e⁻ + CoO → Co⁺ + O + 2 e⁻", "note": "ωB97M-V is 0.58 eV from CCSD(T) for this value, so the main value is unsure. CCSD(T) is unsure, since its triples move it by 0.93 eV for this value. Its own record has more doubts.", "ωB97M-V": 11.31, "PBE0-D3(BJ)": 11.52, "r²SCAN-D4": 12.48, "B2GP-PLYP-D3(BJ)": 10.78, "CCSD(T)": 11.89}, {"member": "e⁻ + CoO(OH) → Co(OH)⁺ + O + 2 e⁻", "note": "ωB97M-V is 0.48 eV from CCSD(T) for this value, so the main value is unsure. CCSD(T) is unsure, since its triples move it by 0.68 eV for this value.", "ωB97M-V": 12.15, "PBE0-D3(BJ)": 12.31, "r²SCAN-D4": 13.01, "B2GP-PLYP-D3(BJ)": 12.6, "CCSD(T)": 12.64}, {"member": "e⁻ + CoO(OH)2 → Co(OH)2⁺ + O + 2 e⁻", "note": "ωB97M-V is 0.58 eV from CCSD(T) for this value, so the main value is unsure. CCSD(T) is unsure, since its triples move it by 0.91 eV for this value.", "ωB97M-V": 11.42, "PBE0-D3(BJ)": 11.46, "r²SCAN-D4": 12.34, "B2GP-PLYP-D3(BJ)": 11.03, "CCSD(T)": 12.0}], "agreement": {"margin": 0.05, "all methods": {"on_each_member's_sign": {"agree": 3, "disagree": 0}, "on_each_pair's_order": {"agree": 2, "disagree": 1}}, "PBE0-D3(BJ) against ωB97M-V": {"on_each_member's_sign": {"agree": 3, "disagree": 0}, "on_each_pair's_order": {"agree": 2, "disagree": 1}, "mean_difference": 0.137, "mean_absolute_difference_as_percent_of_the_mean_size": 1.2, "mean_absolute_difference_in_changes_between_members_as_percent_of_their_mean_size": 20.2}, "r²SCAN-D4 against ωB97M-V": {"on_each_member's_sign": {"agree": 3, "disagree": 0}, "on_each_pair's_order": {"agree": 2, "disagree": 1}, "mean_difference": 0.983, "mean_absolute_difference_as_percent_of_the_mean_size": 8.5, "mean_absolute_difference_in_changes_between_members_as_percent_of_their_mean_size": 36.9}, "B2GP-PLYP-D3(BJ) against ωB97M-V": {"on_each_member's_sign": {"agree": 3, "disagree": 0}, "on_each_pair's_order": {"agree": 3, "disagree": 0}, "mean_difference": -0.157, "mean_absolute_difference_as_percent_of_the_mean_size": 3.9, "mean_absolute_difference_in_changes_between_members_as_percent_of_their_mean_size": 116.7}, "CCSD(T) against ωB97M-V": {"on_each_member's_sign": {"agree": 3, "disagree": 0}, "on_each_pair's_order": {"agree": 3, "disagree": 0}, "mean_difference": 0.55, "mean_absolute_difference_as_percent_of_the_mean_size": 4.7, "mean_absolute_difference_in_changes_between_members_as_percent_of_their_mean_size": 10.7}}}, {"quantity": "the threshold at 0 K of dissociative attachment, with the electron on what remains, in eV", "methods_and_checks": ["A threshold is the least energy that an electron has to bring for the parts at rest, with no barrier or resonance calculated, and a negative one means that the step gives out energy. Single points in PySCF, in a triple-zeta basis with diffuse functions (quadruple zeta for CCSD(T)), on ωB97X-D3(BJ) structures, with a shared spin–orbit shift and, unless the value is vertical, zero-point energy. A member may never have been made. Each ion has the lowest form that any start reached. Other isomers weren't searched for, and may lie lower. Thresholds of attachment aren't checked against measurements."], "members": [{"member": "e⁻ + CoO → Co⁻ + O", "note": "ωB97M-V is 0.36 eV from CCSD(T) for this value, so the main value is unsure. In the reference determinant of B2GP-PLYP-D3(BJ), CoO is a mixture of spins (⟨S²⟩ is 4.24, against 3.75 for a pure quartet), which makes B2GP-PLYP-D3(BJ) less sure.", "ωB97M-V": 3.06, "PBE0-D3(BJ)": 3.03, "r²SCAN-D4": 3.59, "B2GP-PLYP-D3(BJ)": 2.49, "CCSD(T)": 3.43}, {"member": "e⁻ + CoO(OH) → Co(OH)⁻ + O", "note": "ωB97M-V is 0.40 eV from CCSD(T) for this value, so the main value is unsure.", "ωB97M-V": 3.03, "PBE0-D3(BJ)": 3.21, "r²SCAN-D4": 3.75, "B2GP-PLYP-D3(BJ)": 3.52, "CCSD(T)": 3.43}, {"member": "e⁻ + CoO(OH)2 → Co(OH)2⁻ + O", "note": "ωB97M-V is 0.66 eV from CCSD(T) for this value, so the main value is unsure. CCSD(T) is unsure, since its triples move it by 0.90 eV for this value. Its own record has more doubts.", "ωB97M-V": 0.64, "PBE0-D3(BJ)": 1.03, "r²SCAN-D4": 2.1, "B2GP-PLYP-D3(BJ)": 0.54, "CCSD(T)": 1.29}], "agreement": {"margin": 0.05, "all methods": {"on_each_member's_sign": {"agree": 3, "disagree": 0}, "on_each_pair's_order": {"agree": 2, "disagree": 0, "too_close_to_tell": 1}}, "PBE0-D3(BJ) against ωB97M-V": {"on_each_member's_sign": {"agree": 3, "disagree": 0}, "on_each_pair's_order": {"agree": 2, "disagree": 0, "too_close_to_tell": 1}, "mean_difference": 0.18, "mean_absolute_difference_as_percent_of_the_mean_size": 8.9, "mean_absolute_difference_in_changes_between_members_as_percent_of_their_mean_size": 17.4}, "r²SCAN-D4 against ωB97M-V": {"on_each_member's_sign": {"agree": 3, "disagree": 0}, "on_each_pair's_order": {"agree": 2, "disagree": 0, "too_close_to_tell": 1}, "mean_difference": 0.903, "mean_absolute_difference_as_percent_of_the_mean_size": 40.3, "mean_absolute_difference_in_changes_between_members_as_percent_of_their_mean_size": 38.4}, "B2GP-PLYP-D3(BJ) against ωB97M-V": {"on_each_member's_sign": {"agree": 3, "disagree": 0}, "on_each_pair's_order": {"agree": 2, "disagree": 0, "too_close_to_tell": 1}, "mean_difference": -0.06, "mean_absolute_difference_as_percent_of_the_mean_size": 17.2, "mean_absolute_difference_in_changes_between_members_as_percent_of_their_mean_size": 43.8}, "CCSD(T) against ωB97M-V": {"on_each_member's_sign": {"agree": 3, "disagree": 0}, "on_each_pair's_order": {"agree": 2, "disagree": 0, "too_close_to_tell": 1}, "mean_difference": 0.473, "mean_absolute_difference_as_percent_of_the_mean_size": 21.1, "mean_absolute_difference_in_changes_between_members_as_percent_of_their_mean_size": 11.6}}}]}